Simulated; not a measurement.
{"property": "core-level binding energies and their shifts (XPS)", "surface": "zinc-blende ZnS(110), with one H₂S for each top Zn, a third of them split into SH and H", "species": "What this step leaves on the surface.", "step": "First ligand exchange, on zinc-blende ZnS(110), with one H₂S for each top Zn, a third of them split into SH and H: MoO₂Cl₂ binds at S–H and loses Cl as HCl", "equation": "S–H* + MoO₂Cl₂ → S–MoO₂Cl* + HCl", "notation": "A star marks what is bound to the surface.", "molecules": ["MoO₂Cl₂, dichlorodioxomolybdenum", "HCl, hydrogen chloride"], "structure_from": "r²SCAN+rVV10 in our DFT code relaxed it, after a search with a learned potential. In that functional the step's energy is -0.34 eV, where a negative one is downhill. That doesn't show that the step occurs, and the product may have lower forms.", "series": ["Core levels after a step on several surfaces: MoO₂Cl₂ binds at X–H and loses Cl as HCl, changing the surface"], "slab": "The slab was cut from the bulk crystal, with 5 atomic layers and a bare, relaxed back. The lowest 2 are held. The top's arrangement is the lowest in DFT of several that annealing with the learned potential PET-MAD-S proposed. Here its cell has 30 Zn, 36 S, 11 H, Mo, 2 O and Cl in all, on 1.22 nm², which makes 0.82 of the added species per nm². Its whole H₂S molecules would probably leave at the temperatures of deposition. The clean face is metastable, as a rearranged form of a slab of 78 atoms lies about 0.1 eV lower in r²SCAN+rVV10.", "definition": "A binding energy is the energy that takes one electron out of that atom's core shell, with the other electrons relaxed and the nuclei held, as in the main line of an X-ray photoelectron spectrum (XPS). It counts from the clean face's vacuum level, with the substrate's own lines held where they are on the clean face, as spectra are aligned in practice. A measured spectrum counts from the sample's Fermi level, and so lies several eV lower, so it's the distances between the lines here, the substrate's included, that compare with one. A shift is this line less the other, so that a positive one is a higher binding energy. Its initial-state part is the change in the depth of the shell's Kohn–Sham level without a hole, and its final-state part is the rest, which is negative where the hole is better screened. Satellites, multiplets and vibrations are left out.", "method": "Plane-wave PAW DFT in VASP 6.6.1, in r²SCAN, HSE06 and PBEsol, all on that one structure, with a cutoff of 450 eV, real-space projectors, Gaussian smearing of 0.05 eV, a shifted 2×2 mesh, and the Coulomb kernel cut off across the vacuum. The PAW files are Zn, S_GW, H, Mo_sv, O and Cl_GW. Each energy is the difference of two self-consistent total energies, with and without the hole (ΔSCF). The hole is spherical and has no spin, and the rest of the core is frozen. The runs have no spin. The electron leaves the slab. Our own classical correction turns the thin slab, with a hole in every cell, into a thick solid with one hole. It treats the hole as a charge in a layered dielectric (after Komsa and Pasquarello, Phys. Rev. Lett. 110, 095505, 2013), whose permittivity is the slab's own answer to a field in r²SCAN. With a hole the bands' fillings are held, with few or no empty bands, so VASP's warnings of too few bands and of their order are expected. The energy is minimised until a step gains under 3 meV, or for at most 16 steps (twice, if those still gain over 30), in PBEsol from the ground state's orbitals, and then in each other functional from the last one's. That aims at the state which grows out of the ground state, though where the hole pulls an empty level down, electrons can drift into it. HSE06 took one point of that mesh, plus r²SCAN's change from there to the whole mesh. Charges are Bader's, from critic2, and count the hole's own. They're only a rough guide to a shift, since a hole makes its atom's basin swell, and the border between two atoms of one element moves easily. So a species' gain of Bader electrons overstates what the hole draws from the slab, most of all where its atom is bonded to the surface. A bond here is a distance within about 0.4 Å of the sum of two covalent radii.", "scale": "", "known_errors": "Our lab check was on bare and ended faces of Si, Ge, diamond and SiC, small organic molecules on Si and Ge, and bare III–V faces. r²SCAN missed 31 measured shifts between two lines of one element in one sample by 0.12 eV on average, or 25% of their mean size (HSE06 by 0.12 eV and PBEsol by 0.14 eV), and by 0.6 at most, and had the right sign in 24 of the 25 of 0.2 eV or more. It missed 6 distances between lines of unlike elements by 0.17 eV on average, or 0.06% (HSE06 by 0.16 eV and PBEsol by 0.24 eV), and by 0.3 at most. In a change of those from one species or surface to another it missed by 0.23 eV, or 25% of the changes' mean size. That met our own marks. It had no case like this one, with such a species on this sort of substrate, so these values' errors may be larger. A transition metal's own line in a compound is less sure: r²SCAN missed 6 measured shifts of Ti, Cr, Fe and Co between gases by 0.45 eV on average, or 18% (HSE06 by 0.30 eV). The scale of Mo and Zn is set in a metallic crystal, and carries over to other materials less well. On such scales r²SCAN's binding energies of gases were off from measurements by -0.1 to +0.1 eV for Sn, -1.2 to -0.3 eV for Ti, -1.1 to -0.3 eV for Cr, +0.3 to +0.4 eV for Fe and +0.2 to +0.9 eV for Co (at most 0.3%), and no other element was tested. A distance between such a line and another element's has that error too, and shifts between like compounds should be surer. On the molecules by which we chose the PAW files, r²SCAN's shifts differed on average from those of all-electron PySCF, whose whole core relaxes, by 0.17 eV for Mo (3%; 4 molecules; 0.04 eV in the final-state part alone), 0.09 eV for Cl (3%; 7 molecules; 0.03 eV in the final-state part alone), 0.03 eV for O (2%; 8 molecules; 0.05 eV in the final-state part alone), 0.29 eV for S (6%; 6 molecules; 0.05 eV in the final-state part alone) and 0.14 eV for Zn (6%; 3 molecules; 0.29 eV in the final-state part alone). In tests on a few insulators and semiconductors, a line moved by 0.03 eV on average and 0.16 at most with the holes twice as far apart, at the same coverage (21 holes, in PBEsol); by 0.03 eV on average and 0.10 at most with a thicker slab (9 holes, in PBEsol); by 0.01 eV on average and 0.08 at most with a finer k-mesh (15 holes, in PBEsol); by 0.03 eV on average and 0.13 at most with a cutoff of 600 eV and exact projectors (9 holes, in r²SCAN). Between our thin slabs of one compound, the distance of the substrate's own lines from each other varies by up to about 0.4 eV (0.7 in SrTiO₃). No shift of a surface species from a free molecule was checked against measurements, and such a one also has the error of the face's vacuum level. The lines are for this coverage, and include the field of the species in the other cells. In three PBEsol tests outside metals, a quarter of the coverage moved a line by 0.14 to 0.37 eV, or 14 to 27% of the species' change to the vacuum level. A line also depends on its structure: bonds 0.02 Å shorter moved one molecule's Hf 4f by 0.22 eV.", "substrate": {"about": "Its own lines are of a hole on one atom near the clean slab's middle, which is only 6 Å under its outermost atoms, moved by their initial-state shifts to the mean of that element's atoms there.", "binding_energy_eV": {"Zn 2p3/2": {"r²SCAN": 1026.57, "HSE06": 1026.63, "PBEsol": 1026.46}, "S 2p3/2": {"r²SCAN": 166.37, "HSE06": 166.36, "PBEsol": 166.47}}, "electronic_permittivity_in_the_slab's_middle_in_r²SCAN": 5.4, "change_of_the_vacuum_level_from_the_clean_face's_in_r²SCAN_eV": 0.69}, "lines": [{"line": "Mo 3d5/2", "atom": "Mo1", "which_is": "Mo in ClMoO2, bonded to 2 O and Cl, and to S of the surface", "atoms_like_it_with_itself": 1, "bond_lengths_ang": {"O": [1.68, 1.71], "Cl": [2.27], "surface S": [2.25]}, "height_over_the_clean_face's_outermost_heavy_atom_ang": 1.5, "rerun": "So r²SCAN and HSE06 were run again from r²SCAN's own ground state, which stops sooner, with less of that transfer, and those are the values here. Where a transfer is real, the first value may be the better one. PBEsol's correction for the images takes the new dipole too. At first r²SCAN gave 236.23 eV.", "doubt": "Its energy was slow to settle, probably as electrons drifted into a level that the hole pulls down. So every functional's value may include some or all of that transfer, and a measured line may be split, or lie higher. The functionals differ by over 1 eV, which is far more than usual.", "binding_energy_eV": {"r²SCAN": 236.39, "HSE06": 237.08, "PBEsol": 235.89}, "shifts": [{"from": "free MoO2Cl2's Mo bonded to 2 O and 2 Cl", "eV": {"r²SCAN": -3.23, "HSE06": -3.2, "PBEsol": -3.25}, "initial-state_part_in_r²SCAN_eV": -1.22, "final-state_part_in_r²SCAN_eV": -2.01}], "in_r²SCAN": {"bader_charge_without_and_with_the_hole_e": [2.29, 1.94], "species'_gain_of_bader_electrons_with_the_hole": 0.68, "correction_for_the_hole's_images_already_included_eV": 2.77}}, {"line": "Cl 2p3/2", "atom": "Cl2", "which_is": "Cl in ClMoO2, bonded to Mo", "atoms_like_it_with_itself": 1, "bond_lengths_ang": {"Mo": [2.27]}, "height_over_the_clean_face's_outermost_heavy_atom_ang": 1.9, "binding_energy_eV": {"r²SCAN": 204.17, "HSE06": 204.22, "PBEsol": 204.15}, "shifts": [{"from": "free MoO2Cl2's Cl bonded to Mo", "eV": {"r²SCAN": -2.37, "HSE06": -2.37, "PBEsol": -2.42}, "initial-state_part_in_r²SCAN_eV": -0.93, "final-state_part_in_r²SCAN_eV": -1.44}], "in_r²SCAN": {"bader_charge_without_and_with_the_hole_e": [-0.51, 0.11], "species'_gain_of_bader_electrons_with_the_hole": 0.3, "correction_for_the_hole's_images_already_included_eV": 2.92}}, {"line": "O 1s", "atom": "O3", "which_is": "O in ClMoO2, bonded to Mo", "atoms_like_it_with_itself": 2, "bond_lengths_ang": {"Mo": [1.71]}, "hydrogen_bonds": ["accepted from S, 2.13 Å from the H"], "height_over_the_clean_face's_outermost_heavy_atom_ang": 1.1, "doubt": "Its energy was slow to settle, probably as electrons drifted into a level that the hole pulls down. So every functional's value may include some or all of that transfer, and a measured line may be split, or lie higher. ", "binding_energy_eV": {"r²SCAN": 535.56, "HSE06": 535.6, "PBEsol": 535.62}, "shifts": [{"from": "free MoO2Cl2's O bonded to Mo", "eV": {"r²SCAN": -2.84, "HSE06": -2.84, "PBEsol": -2.84}, "initial-state_part_in_r²SCAN_eV": -1.11, "final-state_part_in_r²SCAN_eV": -1.73}], "in_r²SCAN": {"bader_charge_without_and_with_the_hole_e": [-0.87, -0.58], "species'_gain_of_bader_electrons_with_the_hole": 0.43, "range_of_the_like_atoms'_initial-state_shifts_from_this_one_eV": [0.0, 0.06], "correction_for_the_hole's_images_already_included_eV": 2.82}}, {"line": "S 2p3/2", "atom": "S4", "which_is": "surface S bonded to Zn, and to Mo of the species", "atoms_like_it_with_itself": 1, "bond_lengths_ang": {"Zn": [2.34], "species Mo": [2.25]}, "hydrogen_bonds": ["accepted from S, 2.63 Å from the H", "accepted from S, 2.47 Å from the H"], "height_over_the_clean_face's_outermost_heavy_atom_ang": -0.2, "binding_energy_eV": {"r²SCAN": 166.64, "HSE06": 166.68, "PBEsol": 166.74}, "shifts": [{"from": "the substrate's own line", "eV": {"r²SCAN": 0.27, "HSE06": 0.32, "PBEsol": 0.27}, "initial-state_part_in_r²SCAN_eV": 0.04, "final-state_part_in_r²SCAN_eV": 0.23}], "in_r²SCAN": {"bader_charge_without_and_with_the_hole_e": [-0.79, -0.5], "correction_for_the_hole's_images_already_included_eV": 2.77}}], "agreement_of_the_functionals": {"shifts_whose_sign_they_agree_on": 4, "shifts_whose_sign_they_disagree_on": 0, "their_mean_span": "0.04 eV, or 2% of the shifts' mean size"}, "clean_face's_top_atoms'_binding_energies_in_r²SCAN_eV": ["S bonded to 2 H and Zn, 0.1 Å deep: 168.48", "S bonded to H and Zn, 0.0 Å deep: 166.49", "S bonded to H and 3 Zn, 2.2 Å deep: 167.68", "S bonded to 3 Zn, 1.9 Å deep: 166.10", "S bonded to 4 Zn, 3.8 Å deep: 166.49"], "structure": {"about": "In Å, with z along the outward normal. The atoms with lines are numbered, and the rest of the species and the slab's nearest atoms follow.", "cell_ang": [[11.391, 0.0, 0.0], [0.0, 10.739, 0.0], [0.0, 0.0, 23.0]], "atoms": ["Mo1 0.00 0.00 0.00", "Cl2 1.85 -1.26 0.38", "O3 -1.36 -0.95 -0.42", "S4 0.35 1.45 -1.69", "O -0.38 0.91 1.36", "H -2.79 0.51 -1.02", "Zn 0.33 0.01 -3.53", "H -1.67 -2.00 -2.57", "H 2.81 1.47 -1.50", "H 1.94 3.32 -2.63", "H -2.75 2.20 -2.11", "S -1.73 -1.24 -3.68", "H 0.57 -3.05 -2.07", "H -2.36 -3.95 -1.50", "H 3.26 -2.97 -2.21", "S -3.69 1.32 -1.63"]}, "run_times": ["the ground state of a slab in VASP, in PBEsol and then r²SCAN, with its answer to a field (81 atoms): 712 s on 16 vCPUs (AMD EPYC).", "the ground state of a slab in VASP, in PBEsol and then r²SCAN and then HSE06 (81 atoms): 1,658 s on 16 vCPUs (AMD EPYC).", "a core hole of a slab in VASP, in PBEsol and then r²SCAN, 4 runs (81 atoms): 313 to 680 s each on 16 vCPUs (AMD EPYC, Intel Xeon).", "a core hole of a slab in VASP, in PBEsol and then r²SCAN and then HSE06, 4 runs (81 atoms): 1,216 to 2,361 s each on 16 vCPUs (AMD EPYC).", "a core hole of a slab in VASP, in r²SCAN (81 atoms): 527 s on 16 vCPUs (AMD EPYC).", "a core hole of a slab in VASP, in r²SCAN and then HSE06 (81 atoms): 1,552 s on 16 vCPUs (AMD EPYC)."]}